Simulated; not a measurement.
{"formula": "TiPd6In5", "space_group": "Cmmm", "property": "Bader charges", "method": {"name": "r²SCAN, with Bader's analysis of the density", "program": "our DFT code", "known_error": "In our tests on over 100 crystals, our DFT code's and VASP's mean charges of an element differed by 0.01 e in the median, and by about 0.3 e at most, in perchlorates, where our DFT code's match a calculation with all the electrons."}, "notes": ["Sites are numbered by element in the order of the structure's list, and are given only where an element's atoms differ by 0.05 e or more.", "A Bader charge is not an oxidation state: in a salt it's usually smaller, and in an alloy it also counts how the atoms share the space.", "Our own script averages the atoms' charges, and gives any maximum of the density on a bond between two like atoms of a non-metal or metalloid to those atoms.", "Electrons between the atoms, as in an electride, count as an atom's unless the density has a maximum there."], "values": {"mean_charges_e": {"Ti": 1.52, "Pd": -0.72, "In": 0.56}, "charges_of_unlike_sites_e": {"In1": 0.5, "In2": 0.59, "In3": 0.57}, "mean_basin_volumes_Å3": {"Ti": 10.3, "Pd": 18.8, "In": 16.5}}, "structure": {"cell": {"a": 4.585, "b": 13.753, "c": 6.521}, "sites": [["Ti", "2a", 0, 0, 0], ["Pd", "4l", 0, 0.5, 0.2335], ["Pd", "8n", 0, 0.1611, 0.244], ["In", "2d", 0, 0, 0.5], ["In", "4i", 0, 0.333, 0], ["In", "4j", 0, 0.3349, 0.5]], "relaxed_in": "r²SCAN", "starting_structure": "a calculated one from the Alexandria database"}, "ground_state": {"method": "r²SCAN", "program": "our DFT code", "energy_above_hull_meV_per_atom": 8, "magnetic_order": "none"}, "notes_on_the_results": {"notes": ["The remaining notes are on the crystal's structure and ground state.", "The crystal's relaxation began in space group P2/m with 12 atoms in the primitive cell, and ended within 0.03 Å of the higher symmetry of space group Cmmm."]}, "run_times": {"this_property": ["Our DFT code, r²SCAN single point with Bader charges (12 atoms, 440 k-points): 23 s on 16 vCPUs (AMD EPYC)."]}}